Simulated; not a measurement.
{"formula": "Sr2P6O17", "space_group": "P2_1", "property": "elastic stiffness", "method": {"name": "r²SCAN, from the stresses under strains of about 1% with the atoms relaxed, at 0 K", "program": "dft", "known_error": "In our tests of r²SCAN on semiconductors and insulators without moments, the bulk modulus was typically 6% from the measured one (167 crystals), and the shear modulus 4%, mostly too high (57)."}, "notes": ["The constants are the independent ones, in Voigt's notation, with x along a and y in the plane of a and b.", "The first three moduli are a polycrystal's, as Hill's means of Reuss's and Voigt's bounds, and they give the sound speeds and the Debye temperature. The hydrostatic bulk modulus is a single crystal's, in the limit of zero pressure. The minimum conductivity is Cahill's estimate of what vibrations alone would carry in the same solid fully disordered, at high temperature, and isn't the crystal's.", "An elastically stable crystal can still have unstable vibrations.", "The remaining notes are on the crystal's structure and ground state.", "The gap in r²SCAN is typically 20 to 30% too narrow, by our tests."], "structure": {"cell": {"a": 7.189, "b": 13.318, "c": 7.204, "beta": 105.33}, "sites": [["Sr", "2a", 0.19, 0, 0.3784], ["Sr", "2a", 0.2155, 0.7143, 0.6716], ["P", "2a", 0.0134, 0.7799, 0.1016], ["P", "2a", 0.2425, 0.4595, 0.0228], ["P", "2a", 0.2592, 0.4911, 0.4466], ["P", "2a", 0.318, 0.2695, 0.4985], ["P", "2a", 0.3243, 0.9666, 0.8817], ["P", "2a", 0.34, 0.1811, 0.8839], ["O", "2a", 0.079, 0.8212, 0.3], ["O", "2a", 0.0946, 0.552, 0.4727], ["O", "2a", 0.1238, 0.1846, 0.8908], ["O", "2a", 0.1443, 0.5239, 0.8617], ["O", "2a", 0.1464, 0.7505, 0.9882], ["O", "2a", 0.1521, 0.3537, 0.031], ["O", "2a", 0.1693, 0.1924, 0.4134], ["O", "2a", 0.2064, 0.3754, 0.4618], ["O", "2a", 0.2269, 0.979, 0.0359], ["O", "2a", 0.2553, 0.5065, 0.2223], ["O", "2a", 0.2469, 0.9033, 0.7091], ["O", "2a", 0.3517, 0.076, 0.7856], ["O", "2a", 0.3634, 0.2614, 0.7338], ["O", "2a", 0.4564, 0.5155, 0.5623], ["O", "2a", 0.455, 0.435, 0.0198], ["O", "2a", 0.479, 0.1921, 0.0709], ["O", "2a", 0.4942, 0.7748, 0.5459]], "relaxed_in": "r²SCAN", "starting_structure": "a measured one from the Crystallography Open Database"}, "values": {"bulk_modulus_GPa": 30.9, "shear_modulus_GPa": 27.0, "young_modulus_GPa": 62.7, "poisson_ratio": 0.16, "elastically_stable": true, "elastic_constants_GPa": {"C11": 87.0, "C12": 8.9, "C13": 17.1, "C22": 66.1, "C23": 6.2, "C33": 65.2, "C44": 21.5, "C55": 36.0, "C66": 20.2, "C15": 3.2, "C25": 2.4, "C35": -7.8, "C46": -1.4}, "density_g_per_cm3": 3.16, "hydrostatic_bulk_modulus_GPa": 30.4, "bulk_modulus_bounds_GPa": [30.4, 31.4], "shear_modulus_bounds_GPa": [26.0, 27.9], "universal_anisotropy_index": 0.41, "bulk_over_shear_modulus": 1.15, "young_moduli_along_x_y_z_GPa": [81.0, 64.7, 59.5], "linear_compressibilities_along_x_y_z_per_TPa": [7.73, 12.9, 12.2], "longitudinal_sound_speed_km_per_s": 4.6, "transverse_sound_speed_km_per_s": 2.92, "mean_sound_speed_km_per_s": 3.21, "debye_temperature_K": 404, "minimum_lattice_thermal_conductivity_W_per_m_K": 1.0}, "ground_state": {"method": "r²SCAN", "program": "dft", "energy_above_hull_meV_per_atom": 0, "magnetic_order": "none"}, "run_times": {"this_property": ["r²SCAN relaxation in a fixed cell for the elastic constants, 9 runs (50 atoms, 32 k-points): from 58 s (4 steps) to 2.9 min (8 steps) on 16 vCPUs (AMD EPYC), summing to 16 min."]}}